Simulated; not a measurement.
{"material": "amorphous SiO₂/largely crystalline HfO₂ with an oxide layer of 75% Al and 25% Sn", "family": "dipole layers between amorphous silica and largely crystalline hafnia", "design": {"dopant": "Sn", "codopant": "Al", "share": 75}, "added_cations_1e14_per_cm2": {"Al": 5.44, "Sn": 1.81}, "method": "Learned potentials made this structure. NEP89 quenched the two films, and PET-MAD relaxed them, and then, with every mass set to 25 u, melted the middle of the stack at 5000 K, held it at 3200 K for 4.5 ps, cooled it to 1400 K in 9 ps and then to 100 K, and relaxed it. r²SCAN at 500 eV (PAW, Γ point, dipole correction) then relaxed it for up to 12 steps, towards 0.12 eV/Å. Atoms tagged 0 stayed where the potentials put them, and those tagged 2 moved as one body. The undoped stacks' and crystalline oxides' values were calculated beforehand in the DFT code, with the same PAW files. A threshold shift is the vacuum step of a blank, which is the same stack with a layer of HfO₂, less this stack's.", "check_against_measurements": "This method missed its check: for six elements, differences between mean shifts were 0.32 V off, where 0.25 was allowed and predicting no change gives 0.44. That supports a large change's direction, and not its size. The other quantities are unchecked. Measured with Al alone, in other stacks: +40 mV for each 10¹⁴/cm² (Suarez-Segovia et al., IEEE Electron Device Letters), and +0.12 V for 0.56 nm of its oxide (Zheng et al., IEEE Transactions on Electron Devices, 2022). No measured shift was compared for Sn.", "limits": "There is no silicon channel, gate metal or fixed charge, and the layer was put at the interface by hand. The potentials have no explicit long-range electrostatics. PET-MAD's energies favour large dipoles more than r²SCAN's do, so it probably exaggerates differences between layers. The slab's free faces can set its gap. The melt's height is fixed by an assumed volume for each oxide, which the added thickness mostly repeats.", "note": "This is one small glass. Its step scatters from glass to glass by 0.6 to 1.2 V, depending on the layer, so only the mean of many is a prediction. A state's shares are as the DFT code divides it among the atoms, and another division would give other shares.", "zero_of_the_shifts": "The blank only adds HfO₂ to HfO₂, which should shift nothing, yet its vacuum step lies 0.26 ± 0.05 V from that of the stack with no layer, for an unknown cause. So the zero of these shifts is unsure by about that much, and those from the blank were mostly more negative than the measured ones. This layer's mean shift is negative from the blank and positive from the stack with no layer, so the calculation doesn't show which way it moves a threshold.", "threshold_shift_of_all_cells_V": {"mean": -0.05, "standard_error": 0.076, "cells": 117, "mean_from_the_stack_with_no_layer": 0.253}, "r2SCAN": {"vacuum_step_hafnia_less_silica_eV": -2.15, "slab_gap_eV": 3.533, "highest_filled_state_shares": {"O": 0.94, "Si": 0.0, "Hf": 0.04, "Al": 0.02, "Sn": 0.0}, "lowest_empty_state_shares": {"O": 0.56, "Si": 0.01, "Hf": 0.14, "Al": 0.03, "Sn": 0.26}, "threshold_shift_V": 1.416, "largest_force_left_eV_per_angstrom": 0.1, "dopants": {"Al": {"effective_coordination_number": 3.85, "oxygen_bond_angstrom": 1.782, "share_of_its_oxygens_on_Si": 0.38, "share_of_its_oxygens_on_Hf": 0.67}, "Sn": {"effective_coordination_number": 5.7, "oxygen_bond_angstrom": 2.091, "share_of_its_oxygens_on_Si": 0.1, "share_of_its_oxygens_on_Hf": 0.8}}, "Si_O_Si_bridges": 43, "oxygens_on_one_Si": 10, "O_O_bonds": 0}, "structure_from_the_learned_potentials": {"cell_angstrom": [10.5, 10.5, 29.0], "elements": "O O Si O O O O O O O Si O O O Si Si O O Si Si O O Si Si O O Si O Si Si O Si Si Si Si Si O Si Si O Si O Si O O O O O Si O O O O O O Si O O O O O O O Si O O Si O O O O O O Hf Hf Hf O O O Hf O O O O O Hf O O O Hf Hf Hf O O O Hf O O O O O Hf O O O O O O O Hf O O O O Hf O Hf O O Hf Hf O O O Hf O O O O O Hf O Hf Hf Hf Hf O Hf O O O Hf O Hf O O Al O O O Al Al Al O O Al O O O O O Sn O Al Sn", "tags": "101000101101001011110110100000111000111111111010111100001000001000010111221122212111221111121222212112122121221211111212211122222221111211122221111111111111111111111", "positions_angstrom": [[8.429, 8.905, 10.188], [10.096, 2.97, 6.279], [1.079, 9.731, 11.424], [10.276, 7.886, 8.402], [8.275, 9.634, 7.758], [0.673, 5.413, 7.52], [8.73, 5.298, 10.397], [6.567, 9.819, 5.614], [1.101, 6.226, 9.914], [1.007, 0.764, 11.97], [7.968, 6.648, 6.628], [7.078, 4.304, 15.831], [10.433, 0.871, 7.823], [6.603, 4.826, 8.62], [6.379, 6.792, 12.363], [10.237, 1.318, 6.268], [5.336, 0.339, 12.835], [7.093, 1.046, 14.74], [6.626, 10.322, 13.682], [1.949, 5.458, 11.055], [8.426, 7.992, 5.772], [3.91, 2.052, 11.376], [7.549, 5.631, 14.934], [3.906, 7.888, 8.178], [3.202, 6.424, 11.397], [9.047, 0.356, 5.644], [1.273, 0.52, 8.654], [5.052, 3.951, 6.798], [8.095, 9.594, 6.146], [8.754, 8.41, 8.71], [0.971, 5.354, 12.318], [3.726, 7.94, 11.266], [3.202, 2.618, 10.028], [2.573, 0.771, 6.114], [4.541, 2.48, 7.249], [5.128, 10.182, 6.279], [2.514, 8.976, 11.755], [0.094, 1.983, 12.511], [8.617, 8.827, 11.796], [7.863, 7.459, 12.25], [7.135, 4.849, 10.151], [5.14, 7.857, 12.129], [4.289, 1.592, 12.879], [2.603, 4.084, 10.422], [9.391, 1.367, 13.323], [2.347, 10.496, 7.55], [9.215, 2.089, 18.35], [4.578, 6.407, 8.029], [9.147, 3.695, 10.229], [10.127, 2.926, 11.246], [6.206, 5.659, 11.185], [7.558, 3.257, 10.428], [7.896, 7.128, 8.197], [5.435, 1.147, 6.961], [3.135, 2.264, 6.453], [9.962, 4.317, 7.241], [7.796, 9.963, 12.603], [4.354, 2.448, 8.855], [2.32, 7.533, 7.939], [6.473, 6.124, 6.27], [8.878, 5.3, 6.518], [1.109, 0.936, 5.433], [4.083, 8.371, 9.725], [0.96, 6.769, 8.414], [9.624, 3.639, 8.688], [4.681, 8.892, 7.164], [5.628, 5.337, 7.421], [1.927, 1.787, 9.44], [3.78, 10.468, 5.355], [4.32, 2.166, 18.061], [0.747, 3.05, 13.611], [0.984, 9.902, 9.796], [5.807, 5.712, 21.635], [7.062, 2.21, 23.216], [8.635, 7.476, 17.91], [5.892, 2.122, 19.435], [8.53, 5.715, 21.821], [5.808, 2.211, 21.634], [5.77, 0.462, 23.591], [3.353, 7.45, 18.117], [5.768, 7.467, 23.59], [1.833, 0.692, 19.307], [1.588, 9.258, 14.88], [9.915, 4.057, 20.018], [0.515, 3.963, 23.582], [9.646, 7.463, 22.109], [4.248, 0.496, 15.912], [10.265, 7.615, 16.424], [7.024, 4.047, 18.861], [3.098, 0.405, 17.824], [1.405, 2.909, 15.7], [7.064, 9.209, 23.216], [6.298, 9.055, 14.602], [3.282, 2.214, 21.83], [5.81, 9.208, 21.633], [9.644, 3.963, 22.108], [0.516, 0.462, 23.583], [4.696, 3.833, 19.985], [8.532, 9.212, 21.822], [6.837, 1.91, 17.272], [7.016, 9.085, 17.484], [4.394, 7.466, 22.12], [7.137, 0.379, 19.433], [8.211, 7.461, 23.639], [2.956, 3.963, 23.642], [9.814, 7.33, 19.769], [5.768, 3.965, 23.591], [1.982, 4.094, 19.819], [8.209, 3.963, 23.635], [1.807, 9.212, 23.216], [1.717, 9.173, 17.622], [0.514, 7.463, 23.583], [3.374, 3.371, 16.108], [9.542, 2.762, 15.814], [5.847, 5.612, 19.537], [1.261, 3.09, 17.696], [0.409, 2.292, 19.519], [0.558, 5.707, 21.626], [7.1, 7.16, 19.181], [1.808, 5.711, 23.215], [7.063, 5.713, 23.216], [1.863, 7.531, 19.689], [4.737, 0.499, 20.033], [4.576, 7.626, 16.548], [9.645, 0.464, 22.11], [3.28, 9.215, 21.83], [2.956, 0.464, 23.645], [3.28, 5.714, 21.829], [0.555, 2.211, 21.628], [8.211, 0.462, 23.638], [4.396, 0.464, 22.122], [10.008, 0.463, 20.091], [5.215, 2.243, 15.79], [0.67, 9.269, 19.508], [5.845, 9.226, 19.482], [4.396, 3.965, 22.119], [1.792, 5.895, 17.703], [3.176, 3.95, 18.244], [4.22, 9.35, 18.32], [0.557, 9.208, 21.628], [8.528, 2.212, 21.822], [1.809, 2.212, 23.214], [2.954, 7.463, 23.644], [0.669, 5.69, 19.561], [6.413, 6.044, 13.828], [9.553, 5.435, 17.634], [6.143, 8.184, 16.066], [4.657, 7.446, 19.921], [9.006, 5.374, 14.263], [4.987, 2.671, 13.891], [0.452, 9.273, 16.192], [0.112, 4.815, 13.7], [0.431, 6.003, 16.537], [0.941, 4.954, 15.276], [9.536, 9.286, 18.245], [8.864, 1.347, 14.934], [4.346, 5.589, 18.179], [10.25, 8.933, 11.992], [9.439, 10.492, 16.016], [7.48, 6.879, 16.093], [2.932, 1.15, 13.633], [8.29, 0.336, 17.762], [1.79, 0.969, 16.222], [2.701, 0.058, 14.918], [8.344, 3.613, 17.302]]}, "structure_after_r2SCAN": {"cell_angstrom": [10.5, 10.5, 29.0], "elements": "O O Si O O O O O O O Si O O O Si Si O O Si Si O O Si Si O O Si O Si Si O Si Si Si Si Si O Si Si O Si O Si O O O O O Si O O O O O O Si O O O O O O O Si O O Si O O O O O O Hf Hf Hf O O O Hf O O O O O Hf O O O Hf Hf Hf O O O Hf O O O O O Hf O O O O O O O Hf O O O O Hf O Hf O O Hf Hf O O O Hf O O O O O Hf O Hf Hf Hf Hf O Hf O O O Hf O Hf O O Al O O O Al Al Al O O Al O O O O O Sn O Al Sn", "tags": "101000101101001011110110100000111000111111111010111100001000001000010111221122212111221111121222212112122121221211111212211122222221111211122221111111111111111111111", "positions_angstrom": [[8.426, 8.914, 10.165], [10.096, 2.97, 6.279], [1.108, 9.705, 11.402], [10.276, 7.886, 8.402], [8.275, 9.634, 7.758], [0.673, 5.413, 7.52], [8.737, 5.298, 10.392], [6.567, 9.819, 5.614], [1.118, 6.259, 9.918], [1.172, 0.741, 11.95], [7.968, 6.648, 6.628], [7.131, 4.218, 15.669], [10.433, 0.871, 7.823], [6.603, 4.826, 8.62], [6.401, 6.831, 12.322], [10.237, 1.318, 6.268], [5.186, 0.316, 12.899], [7.176, 1.073, 14.55], [6.622, 10.345, 13.542], [1.98, 5.46, 11.014], [8.426, 7.992, 5.772], [3.888, 2.066, 11.35], [7.624, 5.547, 14.779], [3.906, 7.888, 8.178], [3.243, 6.401, 11.384], [9.047, 0.356, 5.644], [1.273, 0.52, 8.654], [5.052, 3.951, 6.798], [8.095, 9.594, 6.146], [8.754, 8.41, 8.71], [1.001, 5.308, 12.258], [3.743, 7.923, 11.249], [3.191, 2.627, 9.99], [2.573, 0.771, 6.114], [4.541, 2.48, 7.249], [5.128, 10.182, 6.279], [2.52, 8.932, 11.731], [0.166, 1.933, 12.359], [8.613, 8.874, 11.753], [7.881, 7.512, 12.253], [7.143, 4.863, 10.14], [5.15, 7.881, 12.124], [4.354, 1.735, 12.841], [2.623, 4.101, 10.359], [9.421, 1.297, 13.077], [2.347, 10.496, 7.55], [9.578, 2.099, 18.074], [4.578, 6.407, 8.029], [9.14, 3.694, 10.209], [10.181, 2.901, 11.137], [6.22, 5.712, 11.144], [7.553, 3.272, 10.445], [7.896, 7.128, 8.197], [5.435, 1.147, 6.961], [3.135, 2.264, 6.453], [9.962, 4.317, 7.241], [7.701, 10.059, 12.372], [4.354, 2.448, 8.855], [2.32, 7.533, 7.939], [6.473, 6.124, 6.27], [8.878, 5.3, 6.518], [1.109, 0.936, 5.433], [4.101, 8.37, 9.721], [0.96, 6.769, 8.414], [9.624, 3.639, 8.688], [4.681, 8.892, 7.164], [5.628, 5.337, 7.421], [1.915, 1.793, 9.434], [3.78, 10.468, 5.355], [4.686, 2.228, 17.76], [0.82, 2.97, 13.454], [0.979, 9.892, 9.783], [6.15, 5.694, 21.326], [7.405, 2.192, 22.908], [8.992, 7.46, 17.634], [6.238, 2.114, 19.151], [8.873, 5.696, 21.513], [6.151, 2.193, 21.326], [6.113, 0.443, 23.283], [3.67, 7.449, 17.831], [6.111, 7.449, 23.282], [2.179, 0.645, 19.078], [1.835, 9.367, 14.667], [10.257, 4.035, 19.72], [0.858, 3.945, 23.274], [9.989, 7.445, 21.801], [4.568, 0.525, 15.729], [10.597, 7.568, 16.136], [7.369, 4.06, 18.602], [3.57, 0.41, 17.687], [1.886, 2.839, 15.35], [7.407, 9.191, 22.908], [6.507, 9.037, 14.435], [3.625, 2.195, 21.522], [6.154, 9.19, 21.324], [9.988, 3.944, 21.8], [0.859, 0.444, 23.275], [5.048, 3.831, 19.703], [8.875, 9.194, 21.514], [7.173, 1.865, 17.098], [7.407, 9.045, 17.231], [4.737, 7.447, 21.812], [7.483, 0.33, 19.196], [8.555, 7.443, 23.331], [3.3, 3.945, 23.334], [10.135, 7.331, 19.458], [6.112, 3.947, 23.283], [2.318, 4.077, 19.538], [8.552, 3.945, 23.326], [2.15, 9.193, 22.908], [2.144, 9.098, 17.377], [0.858, 7.444, 23.275], [3.726, 3.464, 15.839], [9.579, 2.778, 15.507], [6.166, 5.607, 19.247], [1.601, 3.116, 17.387], [0.781, 2.286, 19.19], [0.901, 5.689, 21.318], [7.424, 7.193, 18.936], [2.151, 5.692, 22.906], [7.407, 5.695, 22.907], [2.194, 7.487, 19.451], [5.019, 0.528, 19.672], [4.861, 7.576, 16.27], [9.988, 0.445, 21.802], [3.623, 9.197, 21.522], [3.299, 0.445, 23.337], [3.624, 5.696, 21.52], [0.898, 2.192, 21.32], [8.554, 0.443, 23.329], [4.739, 0.445, 21.813], [10.32, 0.422, 19.76], [5.6, 2.317, 15.582], [1.063, 9.257, 19.218], [6.259, 9.133, 19.186], [4.74, 3.947, 21.811], [2.116, 5.882, 17.419], [3.493, 3.971, 17.932], [4.65, 9.291, 18.046], [0.9, 9.19, 21.32], [8.871, 2.194, 21.514], [2.152, 2.194, 22.906], [3.297, 7.445, 23.335], [1.012, 5.664, 19.276], [6.451, 6.034, 13.759], [9.838, 5.429, 17.368], [6.435, 8.138, 15.87], [4.989, 7.416, 19.653], [9.059, 5.258, 14.1], [5.255, 2.774, 13.681], [0.732, 9.271, 16.011], [0.156, 4.683, 13.597], [0.738, 5.952, 16.283], [1.139, 4.829, 15.069], [10.011, 9.28, 17.833], [8.975, 1.326, 14.703], [4.679, 5.588, 17.902], [10.236, 8.997, 11.994], [9.66, 10.52, 15.743], [7.704, 6.789, 15.927], [3.01, 1.531, 13.794], [8.68, 0.338, 17.56], [2.126, 0.965, 16.189], [2.991, 0.111, 14.832], [8.632, 3.605, 17.054]]}, "run_times": ["melt and quench of 2 cells with the learned potential PET-MAD, 64 runs (165 atoms): 2,051 to 6,573 s each on 4 vCPUs (AMD EPYC, Intel Xeon).", "r²SCAN relaxation, 127 runs (165 atoms): 98 to 1,062 s each on 16 vCPUs (AMD EPYC, Intel Xeon).", "HSE06 single point, 3 runs (165 atoms): 389 to 684 s each on 16 vCPUs (AMD EPYC)."]}